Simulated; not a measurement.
{"formula": "Rb2Te2", "space_group": "Pbam", "property": "lattice thermal conductivity", "of": {"temperature_K": 600}, "method": {"name": "the phonons' Boltzmann equation with three-phonon, four-phonon and isotope scattering, and wave-like tunnelling between branches, on forces from r²SCAN+rVV10", "program": "The DFT code, phono3py 4.13 and FourPhonon 1.3, with our own scripts for the force constants", "known_error": "In our tests near 300 K, some in PBEsol, crystals that were too anharmonic for this method or had imaginary modes came out at 0.3 to 4 times the measured value."}, "notes": ["Wavevectors q are in the reciprocal axes of the conventional cell.", "The values leave out spin–orbit coupling.", "The remaining notes are on the crystal's structure and ground state.", "Without spin–orbit coupling, a narrow gap in r²SCAN+rVV10 of a compound of Sb, Te, Hg or Tl can be too wide as well as too narrow."], "caution": "Some of these results are doubtful; see the notes after them.", "structure": {"cell": {"a": 5.774, "b": 11.036, "c": 4.845}, "sites": [["Rb", "4g", 0.1679, 0.1344, 0], ["Te", "4h", 0.1432, 0.3959, 0.5]], "relaxed_in": "r²SCAN+rVV10", "starting_structure": "a calculated one from the Materials Project"}, "values": {"conductivity_W_per_m_K": null}, "ground_state": {"method": "r²SCAN+rVV10", "program": "dft", "energy_above_hull_meV_per_atom": 0, "magnetic_order": "none"}, "notes_on_the_results": {"notes": ["The conductivity isn't settled, since in displacements as large as thermal motion's at 600 K the cubic forces are 44.1% of the harmonic ones, and we trust force constants of the lattice at rest only up to 30%. The fitted force constants give no imaginary phonon.", "Its phonons' widths are on average 10.4% of their frequencies, where we trust this perturbation theory only up to 8%. Without four-phonon scattering, whose calculated rates are unsure once they are so high, the mean width would be 6.6%. The solution itself came to 0.32 W/(m K), as a mean over directions. That and the figures below may be far off, and count as no values. In our tests, crystals that were too anharmonic mostly came out at 0.4 to 0.9 times their measured conductivities, but CuI at 4 times. The force constants were fitted to the forces in 140 randomly displaced supercells, with Born charges found by perturbation theory with r²SCAN.", "By direction, the solution came to 0.32 W/(m K) along a, 0.33 along b and 0.33 along c.", "The heat capacity is 1.07 MJ/(m³ K). In displacements as large as classical thermal motion's, the cubic forces are 44% of the harmonic ones. The strongest bonds set that figure, which says little of a loosely held atom. Over all the modes, most of which carry little heat, the phonons' widths are on average 10.4% of their frequencies, and would be 6.6% without four-phonon scattering. Four-phonon collisions make 19% of the scattering of those that carry the heat.", "Half of the heat is carried by phonons below 29 cm⁻¹, and nine tenths below 70, in a spectrum that reaches 164 and whose widest gap runs from 117 to 159. Half is carried by free paths of over 3.0 nm, in modes that hold 2.2% of the heat capacity. Half is carried by phonons that are faster than 1.3 km/s, and half by those that live longer than 2.1 ps. These medians follow whichever modes still carry the heat, so more scattering can raise them.", "By frequency, in steps of 10 cm⁻¹ from zero, the shares of the heat are 11, 23, 18, 17, 11, 6, 5, 4 and 3%, with 3% above 90. By branch, counted from the lowest at each wavevector, the first 6 carry 22, 17, 24, 9, 7 and 3%, and the other 18 together 18%.", "These are the 8 modes with the largest shares of the heat on this mesh of 1,365 wavevectors, each with its number of equivalent wavevectors, its frequency, speed and lifetime, and their joint share: branch 3 at q = (0, 0, 1/15), ×2, 13 cm⁻¹, 2.8 km/s, 30 ps, 4.0%; branch 3 at q = (1/13, 1/7, 0), ×4, 16 cm⁻¹, 2.4 km/s, 14 ps, 2.1%; branch 1 at q = (1/13, 0, 1/15), ×4, 9 cm⁻¹, 1.4 km/s, 33 ps, 1.9%; branch 1 at q = (1/13, 0, 0), ×2, 7 cm⁻¹, 1.5 km/s, 50 ps, 1.8%; branch 3 at q = (1/13, 0, 0), ×2, 11 cm⁻¹, 2.4 km/s, 18 ps, 1.6%; branch 1 at q = (0, 1/7, 0), ×2, 6 cm⁻¹, 1.5 km/s, 48 ps, 1.6%; branch 3 at q = (0, 1/7, 0), ×2, 11 cm⁻¹, 2.6 km/s, 15 ps, 1.6%; branch 2 at q = (0, 1/7, 1/15), ×4, 10 cm⁻¹, 1.5 km/s, 23 ps, 1.4%. The modes nearest Γ also stand for the longer waves that the mesh misses, so their shares, and those of the lowest frequencies, depend on the mesh. The four-phonon rates are sampled at random, so the lifetime and share of a mode that is scattered mostly that way can be far off.", "It would be 19% higher without four-phonon scattering, the same with one isotope of each element, and the same by relaxation times, which treat every collision as resisting the flow. Tunnelling between modes gives 31% of it, or 0.10 W/(m K), which is left out of the shares of the heat above. Our own correction for the longest sound waves, which phono3py's mesh samples poorly, gives 7% of the conductivity. In grains of 100 nm, whose walls scatter every phonon, it is 0.30 W/(m K), or 94% as much. That includes 0.10 W/(m K) of tunnelling, which was calculated again with the walls' scattering added to the modes' widths. Of the heat in those grains, tunnelling aside, half is carried below 32 cm⁻¹ and nine tenths below 72, and the lowest three branches carry 59%. With tunnelling, the conductivity within such a grain is 0.29 W/(m K) along a, 0.31 along b and 0.30 along c. Tunnelling isn't calculated again for the mean values without four-phonon scattering and with one isotope of each element, but is held at 0.10 W/(m K).", "By the fitted force constants, the lowest optical mode at Γ is 25 cm⁻¹, moving the atoms mostly along a, with 76% of its kinetic energy on Te and 24% on Rb; and the lowest mode of the waves that double the cell, at q = (0, 1/2, 0), is 21 cm⁻¹, moving the atoms mostly along a, with 66% of its kinetic energy on Te and 34% on Rb. Under 40 cm⁻¹ the fit can be off by tens of cm⁻¹, and can hide a weak instability. A mode can be low because its atoms are heavy, so these shares needn't show which atom is held most loosely.", "At 600 K its phonons are strongly damped. Heat then also shifts their frequencies, which is left out, and can change the value by a third or more.", "A separate calculation of its harmonic spectrum, by frozen waves, found no imaginary mode at its own wavevectors.", "The remaining notes are on the crystal's structure and ground state.", "Only estimates put some other structures of this formula higher, so one may still be lower. They rest on stored DFT results in the DFT code's r²SCAN, shifted by a fit to the scale of the DFT code's r²SCAN+rVV10. Only the shift depends on structures that a learned potential relaxed."]}, "run_times": {"this_property": ["Drawing of randomly displaced supercells: 1 s on 4 vCPUs (AMD EPYC).", "r²SCAN+rVV10 single point, 138 runs: from 6 s (32 atoms, 6 k-points) to 25 s (40 atoms, 16 k-points) on 16 vCPUs, summing to 28 min.", "r²SCAN+rVV10 single point, 6 runs (24 atoms, 8 k-points): 19 to 21 s each on 4 vCPUs (AMD EPYC), summing to 2.0 min.", "r²SCAN DFPT permittivity and Born charges with their ground state (8 atoms, 80 k-points, further k-points of its own for the field's response): 47 s on 16 vCPUs (AMD EPYC).", "phono3py and FourPhonon, phonon Boltzmann transport with three-phonon scattering and randomly sampled four-phonon processes, after a fit of force constants to given forces (8 atoms, 1,365 three-phonon q-points): 2.7 min on 16 vCPUs (Intel Xeon).", "Together these used 8.6 vCPU-hours."]}}